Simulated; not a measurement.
{"material": "amorphous Sr₀.₇Hf₀.₃O₁.₃ on Si", "family": "amorphous insulators on silicon, germanium and other cubic channels", "design": {"channel": "Si", "host": "Sr", "guest": "Hf", "share": 0.3, "nitrogen": 0}, "what": "one periodic stack of amorphous Sr₀.₇Hf₀.₃O₁.₃ and Si(001), with two interfaces", "formula": "Hf14Sr33O77Si88", "method": "A stack is periodic, with two abrupt interfaces on Si(001), and has no native oxide, interlayer, hydrogen or fixed charge. The insulator has just enough extra anions to take the electrons of the faces' cut bonds. The insulator was melted and quenched between the faces by the learned potential PET-MAD, with every mass set to 25 u, under restraints that keep the channel whole, its back bonds free of anions, the anions apart and the film unpolarised. Then r²SCAN relaxed it for up to about eight steps at one k-point, with the channel's inner planes held, and lined up the two sides by the potentials at their atoms. The insulator's edges are medians over 6 cells of the glass alone, which PET-MAD quenched and r²SCAN relaxed. They are from PBE0 with 1/ε∞ of exact exchange, in one snapshot of PET-MAD's zero-point and 300 K vibrations. The channel's edges are HSE06's at r²SCAN's lattice, with the valence edge raised as spin–orbit coupling raises r²SCAN's. The code is our DFT code, but for the channel's lattice and spin–orbit shift and the glass's ε∞, which are VASP's.", "check_against_measurements": {"summary": "This method failed its check, against internal photoemission from one group on 12 channels and photoemission from seven groups on silicon. Between channels, a change in the insulator's conduction edge over the channel's valence edge was 0.68 eV off (root mean square), where 0.5 was allowed and predicting no change gives 0.70. A change of insulator was 0.69 eV off for electrons, against 0.64, and 0.87 for holes, against 0.92. Without silica, both were about twice as far off as predicting no change. Against internal photoemission, the conduction edges of insulators other than silica lay 0.5 eV too low on silicon, on average, and 0.5 eV too high on germanium. Barriers for holes were 0.7 eV too high on average, and Al₂O₃'s and HfO₂'s on silicon 0.9 to 2.3 eV too high. Nine of the alloy channels weren't compared, SiGe among them. The channel's gap, which the barrier for electrons subtracts, is unchecked, as are the density, the permittivity and the bonds.", "properties": {}}, "caveats": ["The potential feels no long-range field, and it sets where the ions near the interface end up, and so the interface's dipole. Melting eight pairs again in r²SCAN moved their mean barriers by up to 0.7 eV, and the standard errors leave that out.", "A stack has a gap if r²SCAN gives it over 0.3 eV at its one k-point. The others are averaged in, and the mean is unsound if they are the majority.", "By our own rule, a cell is partly crystallised if its cations' strongest Bragg peak is over half a perfect crystal's. Glassy ones have 0.15 to 0.4 of it, and some lie between.", "The hybrid's gaps of these glasses can miss those of real films by about 2 eV either way. Silica's is 9.9 eV against a measured 8.9 (Afanas'ev and Stesmans, 2000)."], "this_stack": {"electron_barrier_ev": 1.293, "hole_barrier_ev": 2.914, "r2scan_gap_at_one_k_point_ev": 1.216}, "mean_of_all_stacks": {"electron_barrier_ev": 1.361, "hole_barrier_ev": 2.845, "percent_with_a_gap": 100.0}, "partly_crystallised": false, "strongest_bragg_peak_of_the_cations": 0.217, "mean_atom_of_the_channel_faces": {"bonds_to_insulator_anions": 2.0, "bonds_to_insulator_cations": 0.0, "bonds_along_the_face": 0.0, "share_with_under_four_bonds": 0.0}, "largest_force_left_ev_angstrom": 0.211, "quench_ps": 13.8, "structure_from_learned_potential": {"lattice_angstrom": [[10.88, 0.0, 0.0], [0.0, 10.88, 0.0], [0.0, 0.0, 33.742]], "sites_fractional": [["Si", 0.9783, 0.9792, 0.3996], ["Si", 0.2765, 0.2583, 0.4094], ["Si", 0.0257, 0.513, 0.4001], ["Si", 0.226, 0.7355, 0.4038], ["Si", 0.522, 0.0139, 0.3999], ["Si", 0.7289, 0.2191, 0.4077], ["Si", 0.4878, 0.4698, 0.4055], ["Si", 0.7714, 0.7707, 0.4044], ["Si", 0.1335, 0.3642, 0.3647], ["Si", 0.3756, 0.1243, 0.3638], ["Si", 0.1222, 0.8719, 0.3613], ["Si", 0.379, 0.623, 0.3666], ["Si", 0.6276, 0.3652, 0.3649], ["Si", 0.8678, 0.122, 0.3626], ["Si", 0.631, 0.8718, 0.3618], ["Si", 0.875, 0.6227, 0.364], ["Si", 0.9994, 0.2481, 0.3238], ["Si", 0.2497, 0.0001, 0.3231], ["Si", 0.9975, 0.7467, 0.3217], ["Si", 0.2523, 0.4987, 0.324], ["Si", 0.4994, 0.249, 0.3226], ["Si", 0.7488, 0.9995, 0.321], ["Si", 0.4992, 0.7474, 0.3237], ["Si", 0.7482, 0.4973, 0.3241], ["Si", 0.125, 0.125, 0.2821], ["Si", 0.375, 0.375, 0.2821], ["Si", 0.125, 0.625, 0.2821], ["Si", 0.375, 0.875, 0.2821], ["Si", 0.625, 0.125, 0.2821], ["Si", 0.875, 0.375, 0.2821], ["Si", 0.625, 0.625, 0.2821], ["Si", 0.875, 0.875, 0.2821], ["Si", 0.0, 0.0, 0.2418], ["Si", 0.25, 0.25, 0.2418], ["Si", 0.0, 0.5, 0.2418], ["Si", 0.25, 0.75, 0.2418], ["Si", 0.5, 0.0, 0.2418], ["Si", 0.75, 0.25, 0.2418], ["Si", 0.5, 0.5, 0.2418], ["Si", 0.75, 0.75, 0.2418], ["Si", 0.125, 0.375, 0.2015], ["Si", 0.375, 0.125, 0.2015], ["Si", 0.125, 0.875, 0.2015], ["Si", 0.375, 0.625, 0.2015], ["Si", 0.625, 0.375, 0.2015], ["Si", 0.875, 0.125, 0.2015], ["Si", 0.625, 0.875, 0.2015], ["Si", 0.875, 0.625, 0.2015], ["Si", 0.0, 0.25, 0.1612], ["Si", 0.25, 0.0, 0.1612], ["Si", 0.0, 0.75, 0.1612], ["Si", 0.25, 0.5, 0.1612], ["Si", 0.5, 0.25, 0.1612], ["Si", 0.75, 0.0, 0.1612], ["Si", 0.5, 0.75, 0.1612], ["Si", 0.75, 0.5, 0.1612], ["Si", 0.125, 0.125, 0.1209], ["Si", 0.375, 0.375, 0.1209], ["Si", 0.125, 0.625, 0.1209], ["Si", 0.375, 0.875, 0.1209], ["Si", 0.625, 0.125, 0.1209], ["Si", 0.875, 0.375, 0.1209], ["Si", 0.625, 0.625, 0.1209], ["Si", 0.875, 0.875, 0.1209], ["Si", 0.9989, 0.0041, 0.0807], ["Si", 0.2469, 0.2479, 0.0795], ["Si", 0.9954, 0.5068, 0.0801], ["Si", 0.2425, 0.7548, 0.0818], ["Si", 0.4953, 0.0052, 0.0776], ["Si", 0.745, 0.2528, 0.0793], ["Si", 0.4996, 0.5035, 0.0818], ["Si", 0.7434, 0.7563, 0.0786], ["Si", 0.1174, 0.3741, 0.0415], ["Si", 0.3632, 0.1259, 0.0343], ["Si", 0.1172, 0.8759, 0.04], ["Si", 0.3721, 0.6316, 0.0448], ["Si", 0.6161, 0.3818, 0.0388], ["Si", 0.8758, 0.1277, 0.0399], ["Si", 0.6181, 0.8809, 0.0353], ["Si", 0.8728, 0.6365, 0.038], ["Si", 0.9716, 0.2781, 0.9991], ["Si", 0.2463, 0.9721, 0.9944], ["Si", 0.9734, 0.7846, 0.9966], ["Si", 0.2592, 0.4925, 0.0082], ["Si", 0.4679, 0.2835, 0.9971], ["Si", 0.7701, 0.9961, 0.9972], ["Si", 0.4636, 0.7639, 0.9986], ["Si", 0.761, 0.4954, 0.0001], ["Sr", 0.2971, 0.7711, 0.7489], ["Sr", 0.4859, 0.7234, 0.4638], ["O", 0.9187, 0.6803, 0.6218], ["O", 0.8428, 0.6034, 0.7941], ["Hf", 0.9403, 0.7398, 0.8161], ["Sr", 0.1121, 0.6208, 0.4881], ["O", 0.3385, 0.7964, 0.641], ["O", 0.219, 0.6013, 0.7044], ["O", 0.8403, 0.8856, 0.8039], ["O", 0.126, 0.6231, 0.4112], ["O", 0.8192, 0.1915, 0.6875], ["Sr", 0.9884, 0.5772, 0.729], ["O", 0.3799, 0.9882, 0.5268], ["Hf", 0.1848, 0.3645, 0.6376], ["Hf", 0.7776, 0.646, 0.6536], ["O", 0.2122, 0.5422, 0.6182], ["O", 0.6426, 0.9218, 0.5192], ["O", 0.6529, 0.5636, 0.8572], ["Sr", 0.3722, 0.518, 0.9249], ["O", 0.1772, 0.0001, 0.9528], ["Sr", 0.1045, 0.8005, 0.6185], ["O", 0.0002, 0.7318, 0.8725], ["O", 0.5174, 0.2452, 0.9536], ["O", 0.2067, 0.5664, 0.9711], ["O", 0.2426, 0.2101, 0.4534], ["Sr", 0.7712, 0.0007, 0.6423], ["O", 0.5943, 0.9057, 0.89], ["Sr", 0.7364, 0.2887, 0.9325], ["Hf", 0.4796, 0.0301, 0.7556], ["Hf", 0.303, 0.5865, 0.5625], ["Hf", 0.5198, 0.0239, 0.4938], ["O", 0.0409, 0.0454, 0.4362], ["O", 0.1924, 0.4171, 0.9001], ["O", 0.3787, 0.3696, 0.4182], ["O", 0.5461, 0.1908, 0.511], ["O", 0.2545, 0.7812, 0.4487], ["O", 0.2145, 0.9118, 0.8731], ["Sr", 0.9421, 0.5263, 0.5691], ["Sr", 0.4159, 0.3749, 0.4971], ["Hf", 0.3478, 0.6184, 0.662], ["O", 0.3635, 0.3926, 0.9896], ["O", 0.3975, 0.4295, 0.6615], ["O", 0.4822, 0.7185, 0.7904], ["Sr", 0.7687, 0.1989, 0.5289], ["Sr", 0.7535, 0.0184, 0.8587], ["Hf", 0.4925, 0.8717, 0.671], ["O", 0.6047, 0.059, 0.7993], ["O", 0.0934, 0.4162, 0.7683], ["O", 0.1275, 0.2135, 0.8317], ["O", 0.7238, 0.0693, 0.9584], ["Sr", 0.5172, 0.8041, 0.5761], ["O", 0.6127, 0.9418, 0.7194], ["O", 0.7857, 0.2677, 0.4485], ["O", 0.4701, 0.2098, 0.7428], ["Sr", 0.675, 0.3518, 0.7278], ["Sr", 0.7904, 0.5075, 0.4736], ["O", 0.3438, 0.9661, 0.7889], ["O", 0.8143, 0.2968, 0.7836], ["Sr", 0.1776, 0.5024, 0.8375], ["O", 0.8297, 0.7189, 0.7038], ["O", 0.6503, 0.7851, 0.6401], ["O", 0.3658, 0.8774, 0.9844], ["O", 0.5416, 0.5093, 0.4484], ["Sr", 0.678, 0.7413, 0.7539], ["Sr", 0.4157, 0.1833, 0.6724], ["O", 0.2048, 0.2794, 0.6884], ["Sr", 0.4149, 0.8532, 0.8494], ["Sr", 0.0249, 0.1437, 0.5844], ["Sr", 0.0088, 0.2516, 0.4707], ["Hf", 0.8036, 0.3173, 0.6433], ["O", 0.0016, 0.3414, 0.6304], ["O", 0.2318, 0.4686, 0.5251], ["O", 0.088, 0.7449, 0.7834], ["O", 0.0002, 0.9939, 0.6361], ["O", 0.3849, 0.6312, 0.8646], ["O", 0.9809, 0.0598, 0.5196], ["Sr", 0.1294, 0.1998, 0.9022], ["Sr", 0.5118, 0.2605, 0.8181], ["O", 0.9104, 0.6609, 0.5112], ["Sr", 0.4296, 0.1476, 0.5771], ["O", 0.181, 0.7147, 0.5545], ["O", 0.6112, 0.2996, 0.6512], ["O", 0.3705, 0.4399, 0.8072], ["O", 0.8021, 0.1883, 0.6002], ["Hf", 0.0741, 0.8779, 0.9063], ["O", 0.4644, 0.952, 0.4403], ["O", 0.4692, 0.3666, 0.5701], ["O", 0.6142, 0.4494, 0.7885], ["O", 0.7209, 0.4891, 0.6111], ["O", 0.9693, 0.0052, 0.8864], ["O", 0.7412, 0.5218, 0.9533], ["O", 0.859, 0.3797, 0.9986], ["O", 0.8913, 0.3684, 0.5225], ["Sr", 0.8504, 0.8632, 0.4974], ["O", 0.7121, 0.7272, 0.4457], ["O", 0.8628, 0.8828, 0.9843], ["O", 0.9907, 0.2676, 0.9519], ["O", 0.5141, 0.0065, 0.6296], ["O", 0.6933, 0.295, 0.8615], ["O", 0.2415, 0.2269, 0.606], ["Hf", 0.0037, 0.2878, 0.7961], ["O", 0.5047, 0.6968, 0.9585], ["Sr", 0.6724, 0.7019, 0.913], ["Sr", 0.5162, 0.0143, 0.9445], ["Hf", 0.5397, 0.4389, 0.6164], ["Sr", 0.0418, 0.133, 0.692], ["O", 0.4375, 0.6534, 0.5278], ["Hf", 0.7658, 0.4331, 0.8273], ["Sr", 0.1304, 0.0047, 0.8109], ["O", 0.9877, 0.4647, 0.4434], ["O", 0.879, 0.8738, 0.4178], ["Sr", 0.1913, 0.9863, 0.4832], ["O", 0.4725, 0.6978, 0.6994], ["O", 0.3764, 0.972, 0.7058], ["O", 0.6222, 0.1132, 0.4198], ["Hf", 0.4955, 0.5686, 0.822], ["Sr", 0.2958, 0.4024, 0.7395], ["O", 0.9447, 0.4089, 0.8427], ["Sr", 0.0307, 0.5186, 0.933], ["Sr", 0.7935, 0.0647, 0.7568], ["O", 0.8079, 0.4727, 0.6838], ["O", 0.0052, 0.1265, 0.7633], ["O", 0.0288, 0.7502, 0.9535], ["O", 0.4547, 0.6031, 0.6082]]}, "structure_after_r2scan": {"lattice_angstrom": [[10.88, 0.0, 0.0], [0.0, 10.88, 0.0], [0.0, 0.0, 33.742]], "sites_fractional": [["Si", 0.9809, 0.9735, 0.4024], ["Si", 0.2745, 0.2648, 0.4067], ["Si", 0.027, 0.5119, 0.4], ["Si", 0.2315, 0.7283, 0.4015], ["Si", 0.5241, 0.0154, 0.3981], ["Si", 0.7292, 0.221, 0.4079], ["Si", 0.4868, 0.4688, 0.4049], ["Si", 0.7694, 0.767, 0.403], ["Si", 0.1335, 0.3674, 0.363], ["Si", 0.3771, 0.1274, 0.363], ["Si", 0.1259, 0.8724, 0.3621], ["Si", 0.3817, 0.6197, 0.3649], ["Si", 0.6267, 0.3637, 0.3648], ["Si", 0.8738, 0.1222, 0.3651], ["Si", 0.6314, 0.8717, 0.3608], ["Si", 0.8753, 0.6203, 0.3637], ["Si", 0.9993, 0.2479, 0.3237], ["Si", 0.2505, 0.0006, 0.3229], ["Si", 0.9984, 0.7474, 0.3222], ["Si", 0.2527, 0.4992, 0.3227], ["Si", 0.5006, 0.25, 0.3218], ["Si", 0.7527, 0.0021, 0.3217], ["Si", 0.4996, 0.7479, 0.3228], ["Si", 0.7478, 0.4963, 0.3238], ["Si", 0.125, 0.125, 0.2821], ["Si", 0.375, 0.375, 0.2821], ["Si", 0.125, 0.625, 0.2821], ["Si", 0.375, 0.875, 0.2821], ["Si", 0.625, 0.125, 0.2821], ["Si", 0.875, 0.375, 0.2821], ["Si", 0.625, 0.625, 0.2821], ["Si", 0.875, 0.875, 0.2821], ["Si", 0.0, 0.0, 0.2418], ["Si", 0.25, 0.25, 0.2418], ["Si", 0.0, 0.5, 0.2418], ["Si", 0.25, 0.75, 0.2418], ["Si", 0.5, 0.0, 0.2418], ["Si", 0.75, 0.25, 0.2418], ["Si", 0.5, 0.5, 0.2418], ["Si", 0.75, 0.75, 0.2418], ["Si", 0.125, 0.375, 0.2015], ["Si", 0.375, 0.125, 0.2015], ["Si", 0.125, 0.875, 0.2015], ["Si", 0.375, 0.625, 0.2015], ["Si", 0.625, 0.375, 0.2015], ["Si", 0.875, 0.125, 0.2015], ["Si", 0.625, 0.875, 0.2015], ["Si", 0.875, 0.625, 0.2015], ["Si", 0.0, 0.25, 0.1612], ["Si", 0.25, 0.0, 0.1612], ["Si", 0.0, 0.75, 0.1612], ["Si", 0.25, 0.5, 0.1612], ["Si", 0.5, 0.25, 0.1612], ["Si", 0.75, 0.0, 0.1612], ["Si", 0.5, 0.75, 0.1612], ["Si", 0.75, 0.5, 0.1612], ["Si", 0.125, 0.125, 0.1209], ["Si", 0.375, 0.375, 0.1209], ["Si", 0.125, 0.625, 0.1209], ["Si", 0.375, 0.875, 0.1209], ["Si", 0.625, 0.125, 0.1209], ["Si", 0.875, 0.375, 0.1209], ["Si", 0.625, 0.625, 0.1209], ["Si", 0.875, 0.875, 0.1209], ["Si", 0.9999, 0.0033, 0.0809], ["Si", 0.2478, 0.2472, 0.0798], ["Si", 0.9955, 0.5059, 0.0802], ["Si", 0.2435, 0.7539, 0.0821], ["Si", 0.4955, 0.0044, 0.078], ["Si", 0.7459, 0.2524, 0.0797], ["Si", 0.5004, 0.5018, 0.082], ["Si", 0.7454, 0.7549, 0.0791], ["Si", 0.1182, 0.373, 0.0422], ["Si", 0.3636, 0.1243, 0.0348], ["Si", 0.1185, 0.8746, 0.0404], ["Si", 0.3719, 0.629, 0.0455], ["Si", 0.6169, 0.3789, 0.0391], ["Si", 0.877, 0.128, 0.0406], ["Si", 0.62, 0.8793, 0.0369], ["Si", 0.8737, 0.6352, 0.0379], ["Si", 0.974, 0.2769, 0.9997], ["Si", 0.2504, 0.9701, 0.9955], ["Si", 0.9758, 0.7836, 0.997], ["Si", 0.2593, 0.4906, 0.0085], ["Si", 0.4685, 0.2799, 0.9976], ["Si", 0.7715, 0.994, 0.999], ["Si", 0.4669, 0.7627, 0.001], ["Si", 0.7607, 0.4924, 0.0008], ["Sr", 0.331, 0.7599, 0.7493], ["Sr", 0.4939, 0.7258, 0.4623], ["O", 0.9504, 0.6871, 0.6245], ["O", 0.8837, 0.5858, 0.7938], ["Hf", 0.9681, 0.7271, 0.8172], ["Sr", 0.1237, 0.6192, 0.4877], ["O", 0.3678, 0.793, 0.6391], ["O", 0.2549, 0.5924, 0.705], ["O", 0.8606, 0.8677, 0.804], ["O", 0.126, 0.6233, 0.4107], ["O", 0.8553, 0.1948, 0.6907], ["Sr", 0.0207, 0.5727, 0.7297], ["O", 0.4041, 0.9897, 0.5198], ["Hf", 0.2201, 0.3675, 0.6375], ["Hf", 0.8109, 0.6526, 0.6564], ["O", 0.2394, 0.5491, 0.6184], ["O", 0.6647, 0.9308, 0.5176], ["O", 0.7006, 0.551, 0.8561], ["Sr", 0.3807, 0.5159, 0.9273], ["O", 0.1873, 0.9939, 0.9522], ["Sr", 0.1319, 0.8094, 0.6191], ["O", 0.0309, 0.7138, 0.8731], ["O", 0.5156, 0.2406, 0.9536], ["O", 0.2075, 0.5631, 0.9709], ["O", 0.2266, 0.2063, 0.4476], ["Sr", 0.8006, 0.0083, 0.6433], ["O", 0.6114, 0.9059, 0.8902], ["Sr", 0.7388, 0.2828, 0.9354], ["Hf", 0.5064, 0.0259, 0.754], ["Hf", 0.3232, 0.6038, 0.5631], ["Hf", 0.5478, 0.0304, 0.4887], ["O", 0.032, 0.0156, 0.445], ["O", 0.2048, 0.4198, 0.8994], ["O", 0.3767, 0.3718, 0.4198], ["O", 0.5549, 0.1955, 0.5076], ["O", 0.2684, 0.7698, 0.4463], ["O", 0.2451, 0.8886, 0.8745], ["Sr", 0.9554, 0.5436, 0.5683], ["Sr", 0.4473, 0.3906, 0.5003], ["Hf", 0.3779, 0.6156, 0.6606], ["O", 0.3647, 0.3901, 0.9905], ["O", 0.4212, 0.4253, 0.6583], ["O", 0.5144, 0.7019, 0.7908], ["Sr", 0.7649, 0.2261, 0.5377], ["Sr", 0.7753, 0.012, 0.8588], ["Hf", 0.5204, 0.8704, 0.6691], ["O", 0.6311, 0.0502, 0.7981], ["O", 0.1231, 0.3999, 0.7675], ["O", 0.1644, 0.2016, 0.8313], ["O", 0.7246, 0.0665, 0.9601], ["Sr", 0.5663, 0.8009, 0.5734], ["O", 0.6403, 0.9409, 0.7182], ["O", 0.7825, 0.276, 0.4483], ["O", 0.4952, 0.2065, 0.7435], ["Sr", 0.7106, 0.3473, 0.7303], ["Sr", 0.801, 0.5188, 0.4733], ["O", 0.3736, 0.9554, 0.7875], ["O", 0.847, 0.2761, 0.7851], ["Sr", 0.1935, 0.491, 0.8357], ["O", 0.8642, 0.7287, 0.706], ["O", 0.6826, 0.7877, 0.6405], ["O", 0.3699, 0.876, 0.9867], ["O", 0.5442, 0.5125, 0.447], ["Sr", 0.7109, 0.7437, 0.7555], ["Sr", 0.454, 0.186, 0.6713], ["O", 0.2439, 0.273, 0.6868], ["Sr", 0.4457, 0.8448, 0.848], ["Sr", 0.0413, 0.1554, 0.584], ["Sr", 0.9988, 0.2439, 0.472], ["Hf", 0.8422, 0.3261, 0.648], ["O", 0.0346, 0.344, 0.6348], ["O", 0.2613, 0.479, 0.5275], ["O", 0.1189, 0.7353, 0.7856], ["O", 0.0276, 0.0013, 0.636], ["O", 0.4565, 0.6299, 0.8714], ["O", 0.9466, 0.0902, 0.5244], ["Sr", 0.1363, 0.2047, 0.9021], ["Sr", 0.5344, 0.2484, 0.8192], ["O", 0.9258, 0.6751, 0.5106], ["Sr", 0.444, 0.1385, 0.5729], ["O", 0.1962, 0.724, 0.5541], ["O", 0.647, 0.315, 0.6586], ["O", 0.3981, 0.4376, 0.8109], ["O", 0.8288, 0.2005, 0.6056], ["Hf", 0.0994, 0.8689, 0.9065], ["O", 0.4627, 0.9547, 0.4384], ["O", 0.5398, 0.3436, 0.572], ["O", 0.6433, 0.4275, 0.7919], ["O", 0.7573, 0.4963, 0.6147], ["O", 0.0013, 0.9924, 0.8812], ["O", 0.7334, 0.5166, 0.9541], ["O", 0.8628, 0.3799, 0.9979], ["O", 0.8982, 0.3862, 0.5236], ["Sr", 0.8781, 0.8903, 0.4953], ["O", 0.7122, 0.7239, 0.4444], ["O", 0.8664, 0.8832, 0.9858], ["O", 0.9944, 0.2601, 0.9527], ["O", 0.542, 0.007, 0.6276], ["O", 0.7188, 0.2768, 0.8629], ["O", 0.267, 0.237, 0.6019], ["Hf", 0.0369, 0.2696, 0.7958], ["O", 0.5064, 0.6976, 0.9605], ["Sr", 0.6621, 0.6896, 0.9114], ["Sr", 0.5201, 0.0072, 0.9447], ["Hf", 0.578, 0.4381, 0.6178], ["Sr", 0.0778, 0.1322, 0.6924], ["O", 0.4631, 0.6588, 0.5281], ["Hf", 0.7987, 0.4106, 0.8293], ["Sr", 0.1613, 0.9893, 0.8127], ["O", 0.9942, 0.4624, 0.4436], ["O", 0.8745, 0.8709, 0.4154], ["Sr", 0.2418, 0.9865, 0.4672], ["O", 0.5025, 0.697, 0.6979], ["O", 0.4051, 0.9709, 0.704], ["O", 0.6253, 0.1097, 0.4212], ["Hf", 0.5345, 0.5559, 0.8238], ["Sr", 0.3281, 0.3943, 0.7403], ["O", 0.9776, 0.3842, 0.8442], ["Sr", 0.0362, 0.5262, 0.9294], ["Sr", 0.825, 0.0551, 0.7569], ["O", 0.8433, 0.4811, 0.6884], ["O", 0.0393, 0.1095, 0.7636], ["O", 0.0325, 0.7515, 0.9536], ["O", 0.4855, 0.5973, 0.6064]]}, "definitions": "The barrier for holes is the channel's valence edge less the insulator's, and that for electrons is the insulator's conduction edge less the channel's. By our own rule, the glass's valence edge passes over one filled level for every 20 anions, which in oxides usually puts it 0.2 to 0.7 eV under the highest, and with nitrogen can put it further. Its conduction edge passes over up to as many empty levels that are spread over fewer than ten atoms.", "run_times": ["r²SCAN and HSE06 on the channel's crystal in our DFT code (8 atoms): 26 s on 16 vCPUs (Intel Xeon).", "melt, quench and vibrations of the glass with PET-MAD, 6 runs (99 atoms): 1,727 to 2,499 s each on 4 vCPUs (AMD EPYC).", "r²SCAN relaxation of the glass in our DFT code, 6 runs (99 atoms): 224 to 1,028 s each on 16 vCPUs (AMD EPYC, Intel Xeon).", "levels of the glass in our DFT code, once with HSE06 and twice with dielectric-dependent PBE0, 6 runs (99 atoms): 492 to 1,170 s each on 16 vCPUs (AMD EPYC, Intel Xeon).", "melt and quench of the insulator on the channel with PET-MAD, 10 runs (212 atoms): 420 to 1,665 s each on 16 vCPUs (AMD EPYC, Intel Xeon).", "r²SCAN relaxation of the stack in our DFT code, 10 runs (212 atoms): 144 to 443 s each on 16 vCPUs (AMD EPYC, Intel Xeon)."]}